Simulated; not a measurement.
{"formula": "SrCu2Sb2", "space_group": "P4/nmm", "property": "Seebeck coefficient against doping and temperature", "of": {"carriers": "holes"}, "method": {"name": "Boltzmann equation at a constant relaxation time, on r²SCAN's bands with spin–orbit coupling", "program": "The DFT code and BoltzTraP2 26.3.1", "known_error": "In our tests on six undoped semimetals at 300 K, it had the wrong sign in four, and missed the measured coefficients by 9 to 177 μV/K. In later tests with the DFT code on ScAs and WSi₂, whose bands overlap by over 1 eV, it had the right signs, and missed their small coefficients by up to 7 μV/K. Our only test on a doped crystal whose bands overlap by over 0.1 eV in r²SCAN was Cu₃SbSe₄, which is really a semiconductor, and there it missed measured coefficients by up to 340 μV/K."}, "notes": ["Each mass is that of one parabolic band with as many holes and the same conductivity or Seebeck coefficient. Those are of the holes alone, and count the undoped crystal's own among them.", "The values without an axis are for grains of all orientations side by side.", "While one sign of carrier conducts, the coefficient depends on how the relaxation time changes with energy, and not on its length. The second set of values has scattering in proportion to the density of states, which in doped crystals missed measurements by more, nearly always falling short, and sometimes had the wrong sign. Among undoped semimetals it had the measured sign in CoSi, NbP, NbAs, TaAs and ScAs, but on r²SCAN's bands not in Fe₂VAl.", "Doping only moves the Fermi level in the static crystal's bands, which is crude at 10²¹ per cm³. Phonon drag and polarons are left out, and whether the crystal can be so doped or so heated isn't calculated."], "caution": "Some of these results are doubtful; see the notes after them.", "structure": {"origin_choice": 2, "cell": {"a": 4.557, "c": 10.802}, "sites": [["Sr", "2c", 0.25, 0.25, 0.2372], ["Cu", "2a", 0.75, 0.25, 0], ["Cu", "2c", 0.25, 0.25, 0.6328], ["Sb", "2b", 0.75, 0.25, 0.5], ["Sb", "2c", 0.25, 0.25, 0.8707]], "relaxed_in": "r²SCAN", "starting_structure": "a calculated one from the Materials Project"}, "values": {"seebeck_coefficient_microvolt_per_K": null}, "ground_state": {"method": "r²SCAN", "program": "dft", "energy_above_hull_meV_per_atom": 0, "magnetic_order": "none"}, "notes_on_the_results": {"notes": ["The interpolation misses further points by about 14 meV, which is more than our check allows. So the figures are only a guide, and aren't counted as this crystal's values.", "The undoped crystal's own electrons and holes change the coefficient by 10 μV/K or more up to 10²¹ per cm³ at 300 K, up to 10²¹ at 600 K and up to 10²¹ at 900 K, and the second set's often at heavier doping and lower temperature too. Those values, of which some even have their sign reversed, hang on the overlap, and on giving electrons and holes the same relaxation time. r²SCAN can close a real gap.", "The bands have an overlap of 1.29 eV, against an overlap of 1.07 eV without spin–orbit coupling. A narrow gap or an overlap can change much with the method, and these results with it.", "Within 0.3 eV of their top, the valence bands have maxima at Z (one valley) and at a point near k = (0.08, 0.07, 0) (4 valleys, 0.15 eV lower). Here k is in the reciprocal axes of the conventional cell. Valleys with a barrier of under 15 meV between them count as one.", "BoltzTraP2 interpolated the bands from 655 k-points that symmetry leaves distinct, and misses further points in and around the overlap by about 14 meV.", "If the real crystal has a gap, even HSE06 may leave it too narrow or closed, since the structure was relaxed without one, which can move the bonds that set it.", "The undoped values hang on the overlap, and the coefficient above all on the assumption that electrons and holes have the same relaxation time.", "No doping that was calculated gives the coefficient the carriers' own sign, so they have no power factor.", "The remaining notes are on the crystal's structure and ground state.", "Learned potentials relaxed some other structures of this formula and put them higher, and DFT didn't calculate them, so one may still be lower."]}, "run_times": {"this_property": ["r²SCAN+SOC single point with band energies, 6 runs (10 atoms, 256 k-points): from 32 s (bands at 30 k-points) to 64 s (bands at 131 k-points) on 16 vCPUs (AMD EPYC), summing to 4.8 min.", "BoltzTraP2, band interpolation and Boltzmann transport (10 atoms, 11 bands, 655 irreducible k-points): 17 s on 4 vCPUs (AMD EPYC).", "BoltzTraP2, band interpolation and search for valleys (10 atoms, 11 bands, 655 irreducible k-points): 14 s on 4 vCPUs (AMD EPYC).", "Together these used 79 vCPU-minutes."]}}